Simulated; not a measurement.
{"formula": "Sr2Rh2Al", "space_group": "C2/c", "property": "Bader charges", "method": {"name": "r²SCAN, with Bader's analysis of the density", "program": "our DFT code", "known_error": "In our tests on over 100 crystals, our DFT code's and VASP's mean charges of an element differed by 0.01 e in the median, and by about 0.3 e at most, in perchlorates, where our DFT code's match a calculation with all the electrons."}, "notes": ["A Bader charge is not an oxidation state: in a salt it's usually smaller, and in an alloy it also counts how the atoms share the space.", "Our own script averages the atoms' charges, and gives any maximum of the density on a bond between two like atoms of a non-metal or metalloid to those atoms.", "Electrons between the atoms, as in an electride, count as an atom's unless the density has a maximum there."], "structure": {"cell": {"a": 10.358, "b": 6.036, "c": 7.563, "beta": 101.68}, "sites": [["Sr", "8f", 0.1487, 0.1281, 0.1443], ["Rh", "8f", 0.1298, 0.3648, 0.5095], ["Al", "4e", 0, 0.5751, 0.25]], "relaxed_in": "r²SCAN", "starting_structure": "a calculated one, made by putting other elements into a structure from the Materials Project or the Crystallography Open Database and relaxing it with the learned potential PET-OMat"}, "values": {"mean_charges_e": {"Sr": 1.26, "Rh": -1.92, "Al": 1.32}, "mean_basin_volumes_Å3": {"Sr": 19.8, "Rh": 31.5, "Al": 13.1}}, "ground_state": {"method": "r²SCAN", "program": "our DFT code", "energy_above_hull_meV_per_atom": 51, "magnetic_order": "none"}, "run_times": {"this_property": ["Our DFT code, r²SCAN single point with Bader charges (10 atoms, 384 k-points): 16 s on 16 vCPUs (AMD EPYC)."]}}